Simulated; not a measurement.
{"formula": "CaSi2", "space_group": "R-3m", "property": "surface energy and work function", "of": {"face": "(0 0 0 1)", "termination": "half a plane of Ca, with Si at 2.16 Å beneath it as cut"}, "method": {"name": "r²SCAN on a slab", "program": "dft", "known_error": "In our r²SCAN tests, work functions were 0.2 eV too low on average and up to 0.7 (37 faces of 16 crystals), and five elements' mean surface energies within 21% of measurement; compounds' are untested."}, "notes": ["The surface stress is rough: in our test on one face of a metal, it went from 0.8 to 1.9 N/m with the mesh and the thickness.", "The cut leaves half of one plane on each side, and a face that ends in a whole plane can have very different values.", "The cut breaks 31.4 Ca–Si (3.09 to 3.12 Å) and 15.7 Ca–Ca (3.84 Å) bonds per nm², for the two new faces together.", "The slab is bare and stoichiometric. A learned potential (PET-OMat) chose its cut and starting positions, from which r²SCAN relaxed it. A reconstruction may have been missed, and no other thickness was tried."], "caution": "Some of these results are doubtful; see the notes after them.", "values": {"surface_energy_J_per_m2": 1.21, "work_function_eV": null, "tensile_surface_stress_averaged_over_directions_N_per_m": 0.4, "outer_atoms_move_out_from_slab_middle_A": {"Ca": -0.2}}, "structure": {"cell": {"a": 3.837, "c": 15.823}, "sites": [["Ca", "3a", 0, 0, 0], ["Si", "6c", 0, 0, 0.197]], "relaxed_in": "r²SCAN", "starting_structure": "a calculated one from the Materials Project", "slab": {"atoms": 18, "thickness_A": 15.8, "surface_cell": {"a": 3.84, "b": 6.65, "gamma": 90.0}}}, "ground_state": {"method": "r²SCAN", "program": "dft", "energy_above_hull_meV_per_atom": 0, "magnetic_order": "none"}, "notes_on_the_results": {"notes": ["The crystal has next to no gap, but the slab has one of 0.42 eV, and its Fermi level is taken at the middle of that. So its levels are unreliable, and aren't given as values.", "Another cut of this face gives 1.47 J/m², as the mean of its two sides."]}, "run_times": {"this_property": ["The learned potential PET-OMat, first guess at the structure, which DFT may not use (3 atoms): 11 s on 4 vCPUs (AMD EPYC).", "The learned potential PET-OMat, screening and relaxations of candidate slabs, 3 runs (at most 112 atoms): from 17 s (1 face) to 93 s (12 faces) on 16 vCPUs, summing to 2.2 min.", "r²SCAN relaxation in a fixed cell, 4 runs (cell with vacuum): from 7 s (9 atoms, 100 k-points, 4 steps) to 33 s (36 atoms, 25 k-points, 5 steps) on 16 vCPUs (AMD EPYC), summing to 65 s.", "r²SCAN single point, 5 runs: from 13 s (18 atoms, 135 k-points, cell with vacuum) to 32 s (36 atoms, 56 k-points, cell with vacuum) on 16 vCPUs (AMD EPYC), summing to 1.7 min.", "r²SCAN single point, 3 runs: from 17 s (3 atoms, 2,925 k-points) to 41 s (3 atoms, 4,500 k-points) on 4 vCPUs (AMD EPYC), summing to 76 s.", "r²SCAN single point with band energies (18 atoms, 135 k-points, bands at 26 k-points, cell with vacuum): 23 s on 16 vCPUs (AMD EPYC).", "Together these used 91 vCPU-minutes.", "These runs were for 4 cuts of its faces together."]}}